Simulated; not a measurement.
{"material": "β-Ga₂O₃/β-In₀.₂₅Ga₁.₇₅O₃ on β-In₀.₂₅Ga₁.₇₅O₃(001)", "family": "junctions of β-Ga₂O₃'s alloys", "design": {"substrate": "beta-In0.25Ga1.75O3", "face": "001", "first": "beta-Ga2O3", "second": "beta-In0.25Ga1.75O3"}, "junction": "β-Ga₂O₃/β-In₀.₂₅Ga₁.₇₅O₃ on β-In₀.₂₅Ga₁.₇₅O₃(001)", "structure": "β-gallia", "substrate": "β-In₀.₂₅Ga₁.₇₅O₃", "face": "(001)", "method": {"program": "dft", "version": "0.2.0 for most permittivities and relaxations of superlattices", "settings": "PAW at 520 eV. Each layer is relaxed in r²SCAN as a strained bulk crystal. Its band edges are those of a dielectric-dependent hybrid, which is PBE0 with its share of exact exchange set once to the inverse of the layer's electronic permittivity in r²SCAN. r²SCAN adds the shifts from a finer k-mesh and from spin–orbit coupling. The potentials at the atoms of an r²SCAN superlattice line up the two layers, whose middles are held while the interfaces relax, and the barriers are the mean of its two interfaces'."}, "check_against_measurements": {"summary": "The barrier for electrons was compared with 10 measured junctions of β-(Al,Ga)₂O₃ on β-Ga₂O₃ (Bhuiyan et al., 2020, 2021 and 2023; Wakabayashi et al., 2018), each a valence offset from photoemission plus measured gaps, with up to 52% Al, which was rounded to eighths. Its mean error was 0.07 eV in a value and 0.12 eV in a change between two junctions, but nine of the ten come from one laboratory and are uncertain by 0.15 to 0.2 eV, and four are on (100), which isn't offered here since its calculated value depends by up to 0.2 eV on where the alloy's cell is cut. The barrier for holes, on which the type of alignment rests, failed its check, and the face's effect, alloys with In or more Al, other substrates and the gaps are unchecked.", "properties": {"barrier for electrons": {"bar": "met", "least_change_taken_as_resolved": "0.2 eV"}}, "failed": {"barrier for holes": "an error in a change of 0.133 eV, against a bar of 0.06 and 0.125 for predicting no change"}}, "warnings": "An alloy is one small ordered cell, the interfaces are undoped, and the atoms don't vibrate. Whether a layer could be grown, or would relax its strain, separate or take another structure, is untested.", "definitions": "The barrier for electrons is the second layer's conduction edge less the first's, and that for holes is the first's valence edge less the second's. Of the four methods, the last is the result, and the only one that the check against measurements speaks of. The substrate only sets the lattice in the plane. Strain is positive under tension, against a lattice that in an alloy is interpolated linearly between calculated ones.", "barriers_from_the_first_layer_into_the_second_eV": {"r²SCAN": {"electrons": -0.09, "holes": 0.055}, "HSE06": {"electrons": -0.102, "holes": 0.052}, "dielectric-dependent hybrid": {"electrons": -0.106, "holes": 0.045}, "that hybrid with spin–orbit coupling": {"electrons": -0.106, "holes": 0.046}}, "calculated_alignment": "between straddling and staggered, as one barrier is under 0.1 eV", "layers": [{"material": "β-Ga₂O₃", "is_an_ordered_model_of_an_alloy": false, "strains_along_the_cell_vectors_in_the_plane_percent": [1.49, 1.55], "principal_strains_in_the_plane_percent": [1.49, 1.55], "strain_along_the_growth_percent": -0.89, "mean_bonds_A": {"Ga–O": 2.012, "Ga–O in tetrahedra": 1.853}, "electronic_permittivity_r2scan": 3.81, "share_of_exact_exchange": 0.263, "orbitals_of_the_edges_r2scan": {"valence": {"O 2p": 0.986, "Ga 3d": 0.011}, "conduction": {"O 2s": 0.313, "O 2p": 0.01, "Ga 4s": 0.669, "Ga 4p": 0.008}}, "gap_eV": {"r²SCAN": 2.81, "HSE06": 3.954, "dielectric-dependent hybrid": 4.799, "that hybrid with spin–orbit coupling": 4.8}, "structure_before_relaxing_A": {"symbols": ["O", "O", "O", "O", "O", "O", "O", "O", "O", "O", "O", "O", "Ga", "Ga", "Ga", "Ga", "Ga", "Ga", "Ga", "Ga"], "cell": [[12.436, 0.0, 0.0], [0.0, 3.086, 0.0], [-1.374165, 0.0, 5.590384]], "positions": [[1.900782, 0.0, 0.614942], [8.118782, 1.543, 0.614942], [5.815096, 0.0, 1.436729], [12.033096, 1.543, 1.436729], [9.684062, 0.0, 2.442998], [3.466062, 1.543, 2.442998], [1.377773, 0.0, 3.147386], [7.595773, 1.543, 3.147386], [5.24674, 0.0, 4.153655], [-0.97126, 1.543, 4.153655], [9.161054, 0.0, 4.975442], [2.943054, 1.543, 4.975442], [7.776272, 0.0, 1.75538], [1.558272, 1.543, 1.75538], [3.285563, 0.0, 3.835003], [9.503563, 1.543, 3.835003], [11.035056, 0.0, 1.146029], [4.817056, 1.543, 1.146029], [0.026779, 0.0, 4.444355], [6.244779, 1.543, 4.444355]]}, "structure_after_relaxing_A": {"symbols": ["O", "O", "O", "O", "O", "O", "O", "O", "O", "O", "O", "O", "Ga", "Ga", "Ga", "Ga", "Ga", "Ga", "Ga", "Ga"], "cell": [[12.436, 0.0, 0.0], [0.0, 3.086, 0.0], [-1.399136, 0.0, 5.590891]], "positions": [[1.851373, -0.0, 0.605375], [8.069373, 1.543, 0.605375], [5.818089, -0.0, 1.445377], [12.036089, 1.543, 1.445377], [9.661479, -0.0, 2.427606], [3.443479, 1.543, 2.427606], [1.375385, -0.0, 3.163286], [7.593385, 1.543, 3.163286], [5.218775, -0.0, 4.145514], [-0.999225, 1.543, 4.145514], [9.185492, -0.0, 4.985517], [2.967492, 1.543, 4.985517], [7.753219, -0.0, 1.751946], [1.535219, 1.543, 1.751946], [3.283645, -0.0, 3.838946], [9.501645, 1.543, 3.838946], [11.052272, -0.0, 1.169798], [4.834272, 1.543, 1.169798], [-0.015408, -0.0, 4.421093], [6.202592, 1.543, 4.421093]]}}, {"material": "β-In₀.₂₅Ga₁.₇₅O₃", "is_an_ordered_model_of_an_alloy": true, "strains_along_the_cell_vectors_in_the_plane_percent": [0.0, 0.0], "principal_strains_in_the_plane_percent": [-0.0, 0.0], "strain_along_the_growth_percent": 0.16, "mean_bonds_A": {"In–O": 2.142, "Ga–O": 2.012, "Ga–O in tetrahedra": 1.848}, "electronic_permittivity_r2scan": 3.82, "share_of_exact_exchange": 0.262, "orbitals_of_the_edges_r2scan": {"valence": {"O 2p": 0.982, "Ga 4p": 0.007, "Ga 3d": 0.006}, "conduction": {"O 2s": 0.308, "O 2p": 0.014, "In 5s": 0.106, "Ga 4s": 0.56, "Ga 4p": 0.011}}, "gap_eV": {"r²SCAN": 2.775, "HSE06": 3.904, "dielectric-dependent hybrid": 4.738, "that hybrid with spin–orbit coupling": 4.739}, "structure_before_relaxing_A": {"symbols": ["O", "O", "O", "O", "O", "O", "O", "O", "O", "O", "O", "O", "In", "Ga", "Ga", "Ga", "Ga", "Ga", "Ga", "Ga"], "cell": [[12.436, 0.0, 0.0], [0.0, 3.086, 0.0], [-1.350711, 0.0, 5.703236]], "positions": [[1.903362, 0.0, 0.627356], [8.121362, 1.543, 0.627356], [5.821123, 0.0, 1.465732], [12.039123, 1.543, 1.465732], [9.694311, 0.0, 2.492314], [3.476311, 1.543, 2.492314], [1.390978, 0.0, 3.210922], [7.608978, 1.543, 3.210922], [5.264166, 0.0, 4.237504], [-0.953834, 1.543, 4.237504], [9.181928, 0.0, 5.07588], [2.963928, 1.543, 5.07588], [7.783637, 0.0, 1.790816], [1.565637, 1.543, 1.790816], [3.301653, 0.0, 3.91242], [9.519653, 1.543, 3.91242], [11.039864, 0.0, 1.169163], [4.821864, 1.543, 1.169163], [0.045425, 0.0, 4.534073], [6.263425, 1.543, 4.534073]]}, "structure_after_relaxing_A": {"symbols": ["O", "O", "O", "O", "O", "O", "O", "O", "O", "O", "O", "O", "In", "Ga", "Ga", "Ga", "Ga", "Ga", "Ga", "Ga"], "cell": [[12.436, 0.0, 0.0], [0.0, 3.086, 0.0], [-1.35245, 0.0, 5.712294]], "positions": [[1.896034, 0.0, 0.640287], [8.156104, 1.543, 0.475237], [5.652708, 0.0, 1.379958], [12.076801, 1.543, 1.493839], [9.810449, 0.0, 2.583323], [3.416493, 1.543, 2.471235], [1.381784, 0.0, 3.21877], [7.651691, 1.543, 3.340353], [5.212701, 0.0, 4.175738], [-0.896458, 1.543, 4.297273], [9.311364, 0.0, 5.150811], [2.941379, 1.543, 5.020524], [7.748036, 0.0, 1.809482], [1.537883, 1.543, 1.804517], [3.275783, 0.0, 3.871332], [9.61594, 1.543, 4.005227], [11.103039, 0.0, 1.229887], [4.683987, 1.543, 1.100602], [0.075279, 0.0, 4.566575], [6.184502, 1.543, 4.487974]]}}], "superlattice": {"thicknesses_A": {"β-Ga₂O₃": 14.0, "β-In₀.₂₅Ga₁.₇₅O₃": 14.3}, "atoms_held": [1, 4, 7, 10, 13, 16, 19, 21, 23, 25, 26, 28, 31, 34, 37, 39, 41, 44, 46, 48, 51, 53, 54, 56, 58, 60, 63, 66, 69, 72, 75, 78, 80, 82, 85, 88, 91, 93, 95, 98], "structure_before_relaxing_A": {"symbols": ["O", "O", "O", "O", "O", "O", "O", "O", "O", "O", "O", "O", "O", "O", "O", "O", "O", "O", "O", "O", "O", "O", "O", "O", "O", "O", "O", "O", "O", "O", "Ga", "Ga", "Ga", "Ga", "Ga", "Ga", "Ga", "Ga", "Ga", "Ga", "Ga", "Ga", "Ga", "Ga", "Ga", "Ga", "Ga", "Ga", "Ga", "Ga", "O", "O", "O", "O", "O", "O", "O", "O", "O", "O", "O", "O", "O", "O", "O", "O", "O", "O", "O", "O", "O", "O", "O", "O", "O", "O", "O", "O", "O", "O", "In", "In", "Ga", "Ga", "Ga", "Ga", "Ga", "Ga", "Ga", "Ga", "Ga", "Ga", "Ga", "Ga", "Ga", "Ga", "Ga", "Ga", "Ga", "Ga"], "cell": [[12.436, 0.0, 0.0], [0.0, 3.086, 0.0], [5.557035, 0.0, 28.257962]], "positions": [[1.851373, 0.0, 0.605375], [12.888237, 0.0, 6.196266], [11.489101, 0.0, 11.787157], [8.069373, 1.543, 0.605375], [6.670237, 1.543, 6.196266], [5.271101, 1.543, 11.787157], [5.818089, 0.0, 1.445377], [4.418953, 0.0, 7.036268], [3.019817, 0.0, 12.627159], [12.036089, 1.543, 1.445377], [10.636953, 1.543, 7.036268], [9.237817, 1.543, 12.627159], [9.661479, 0.0, 2.427606], [8.262343, 0.0, 8.018497], [6.863207, 0.0, 13.609388], [3.443479, 1.543, 2.427606], [2.044343, 1.543, 8.018497], [13.081207, 1.543, 13.609388], [1.375385, 0.0, 3.163286], [12.412249, 0.0, 8.754177], [7.593385, 1.543, 3.163286], [6.194249, 1.543, 8.754177], [5.218775, 0.0, 4.145514], [3.819639, 0.0, 9.736405], [11.436775, 1.543, 4.145514], [10.037639, 1.543, 9.736405], [9.185492, 0.0, 4.985517], [7.786356, 0.0, 10.576408], [2.967492, 1.543, 4.985517], [14.004356, 1.543, 10.576408], [7.753219, 0.0, 1.751946], [6.354083, 0.0, 7.342837], [4.954947, 0.0, 12.933728], [1.535219, 1.543, 1.751946], [12.572083, 1.543, 7.342837], [11.172947, 1.543, 12.933728], [3.283645, 0.0, 3.838946], [1.884509, 0.0, 9.429837], [9.501645, 1.543, 3.838946], [8.102509, 1.543, 9.429837], [11.052272, 0.0, 1.169798], [9.653136, 0.0, 6.760689], [8.254, 0.0, 12.35158], [4.834272, 1.543, 1.169798], [3.435136, 1.543, 6.760689], [14.472, 1.543, 12.35158], [12.420592, 0.0, 4.421093], [11.021456, 0.0, 10.011984], [6.202592, 1.543, 4.421093], [4.803456, 1.543, 10.011984], [10.157969, 0.0, 17.473661], [8.805519, 0.0, 23.185955], [3.982039, 1.543, 17.308611], [15.065589, 1.543, 23.020905], [13.914643, 0.0, 18.213332], [12.562193, 0.0, 23.925626], [7.902736, 1.543, 18.327213], [6.550286, 1.543, 24.039507], [5.636384, 0.0, 19.416697], [16.719934, 0.0, 25.128991], [11.678428, 1.543, 19.304609], [10.325978, 1.543, 25.016903], [10.996169, 0.0, 14.33985], [9.643719, 0.0, 20.052144], [8.291269, 0.0, 25.764438], [4.830076, 1.543, 14.461433], [15.913626, 1.543, 20.173727], [14.561176, 1.543, 25.886021], [14.827086, 0.0, 15.296818], [13.474636, 0.0, 21.009112], [12.122186, 0.0, 26.721406], [8.717927, 1.543, 15.418353], [7.365477, 1.543, 21.130647], [6.013027, 1.543, 26.842941], [6.489749, 0.0, 16.271891], [5.137299, 0.0, 21.984185], [16.220849, 0.0, 27.696479], [12.555764, 1.543, 16.141604], [11.203314, 1.543, 21.853898], [9.850864, 1.543, 27.566192], [16.009971, 0.0, 18.642856], [14.657521, 0.0, 24.35515], [9.799818, 1.543, 18.637891], [8.447368, 1.543, 24.350185], [12.890168, 0.0, 14.992412], [11.537718, 0.0, 20.704706], [10.185268, 0.0, 26.417], [6.794325, 1.543, 15.126307], [5.441875, 1.543, 20.838601], [16.525425, 1.543, 26.550895], [6.928974, 0.0, 18.063261], [5.576524, 0.0, 23.775555], [12.945922, 1.543, 17.933976], [11.593472, 1.543, 23.64627], [9.689664, 0.0, 15.687655], [8.337214, 0.0, 21.399949], [6.984764, 0.0, 27.112243], [3.362887, 1.543, 15.609054], [14.446437, 1.543, 21.321348], [13.093987, 1.543, 27.033642]]}, "structure_after_relaxing_A": {"symbols": ["O", "O", "O", "O", "O", "O", "O", "O", "O", "O", "O", "O", "O", "O", "O", "O", "O", "O", "O", "O", "O", "O", "O", "O", "O", "O", "O", "O", "O", "O", "Ga", "Ga", "Ga", "Ga", "Ga", "Ga", "Ga", "Ga", "Ga", "Ga", "Ga", "Ga", "Ga", "Ga", "Ga", "Ga", "Ga", "Ga", "Ga", "Ga", "O", "O", "O", "O", "O", "O", "O", "O", "O", "O", "O", "O", "O", "O", "O", "O", "O", "O", "O", "O", "O", "O", "O", "O", "O", "O", "O", "O", "O", "O", "In", "In", "Ga", "Ga", "Ga", "Ga", "Ga", "Ga", "Ga", "Ga", "Ga", "Ga", "Ga", "Ga", "Ga", "Ga", "Ga", "Ga", "Ga", "Ga"], "cell": [[12.436, 0.0, 0.0], [0.0, 3.086, 0.0], [5.557035, 0.0, 28.257962]], "positions": [[1.870658, 0.0, 0.601147], [12.888237, 0.0, 6.196266], [11.478762, -0.0, 11.796139], [8.040823, 1.543, 0.603681], [6.670237, 1.543, 6.196266], [5.290839, 1.543, 11.799531], [5.803521, -0.0, 1.413741], [4.418953, 0.0, 7.036268], [3.038601, 0.0, 12.642198], [12.045648, 1.543, 1.452069], [10.636953, 1.543, 7.036268], [9.229629, 1.543, 12.642758], [9.656609, -0.0, 2.420745], [8.262343, 0.0, 8.018497], [6.883095, 0.0, 13.659665], [3.446632, 1.543, 2.419696], [2.044343, 1.543, 8.018497], [13.084646, 1.543, 13.606344], [1.37783, 0.0, 3.162548], [12.412249, 0.0, 8.754177], [7.589696, 1.543, 3.15917], [6.194249, 1.543, 8.754177], [5.221977, -0.0, 4.136144], [3.819639, 0.0, 9.736405], [11.4353, 1.543, 4.142685], [10.037639, 1.543, 9.736405], [9.185492, 0.0, 4.985517], [7.789914, 0.0, 10.584804], [2.967492, 1.543, 4.985517], [14.012871, 1.543, 10.581226], [7.739019, -0.0, 1.755808], [6.354083, 0.0, 7.342837], [4.985701, 0.0, 12.960782], [1.543291, 1.543, 1.748482], [12.572083, 1.543, 7.342837], [11.160169, 1.543, 12.947813], [3.285335, -0.0, 3.83703], [1.884509, 0.0, 9.429837], [9.501534, 1.543, 3.838377], [8.102509, 1.543, 9.429837], [11.062362, 0.0, 1.177457], [9.653136, 0.0, 6.760689], [8.249352, 0.0, 12.369481], [4.815676, 1.543, 1.135145], [3.435136, 1.543, 6.760689], [14.485471, 1.543, 12.357272], [12.420592, 0.0, 4.421093], [11.020428, 0.0, 10.019823], [6.202592, 1.543, 4.421093], [4.806981, 1.543, 10.025218], [10.140846, -0.0, 17.465249], [8.805519, 0.0, 23.185955], [4.00089, 1.543, 17.302915], [15.065589, 1.543, 23.020905], [13.914643, 0.0, 18.213332], [12.557055, -0.0, 23.924311], [7.902736, 1.543, 18.327213], [6.555527, 1.543, 24.048888], [5.636384, 0.0, 19.416697], [16.707417, -0.0, 25.111225], [11.678428, 1.543, 19.304609], [10.335736, 1.543, 25.03097], [11.007491, 0.0, 14.354255], [9.643719, 0.0, 20.052144], [8.311021, 0.0, 25.778683], [4.825397, 1.543, 14.365874], [15.913626, 1.543, 20.173727], [14.548808, 1.543, 25.901548], [14.842275, 0.0, 15.338639], [13.474636, 0.0, 21.009112], [12.157344, 0.0, 26.741487], [8.683154, 1.543, 15.392984], [7.365477, 1.543, 21.130647], [5.991557, 1.543, 26.817049], [6.464373, -0.0, 16.255621], [5.137299, 0.0, 21.984185], [16.177699, -0.0, 27.655697], [12.552751, 1.543, 16.148848], [11.203314, 1.543, 21.853898], [9.921444, 1.543, 27.606453], [16.009971, 0.0, 18.642856], [14.640151, -0.0, 24.357247], [9.799818, 1.543, 18.637891], [8.460002, 1.543, 24.353594], [12.912835, 0.0, 15.011925], [11.537718, 0.0, 20.704706], [10.213439, 0.0, 26.441417], [6.738754, 1.543, 15.093851], [5.441875, 1.543, 20.838601], [16.508234, 1.543, 26.51788], [6.923103, -0.0, 18.049032], [5.576524, 0.0, 23.775555], [12.950536, 1.543, 17.935036], [11.593472, 1.543, 23.64627], [9.665165, -0.0, 15.678756], [8.337214, 0.0, 21.399949], [6.966182, -0.0, 27.07899], [3.40449, 1.543, 15.584586], [14.446437, 1.543, 21.321348], [13.112461, 1.543, 27.098994]]}}, "run_times": ["r²SCAN relaxation of a strained layer in the DFT code, 2 runs (20 atoms): 14 to 28 s each on 16 vCPUs (AMD EPYC).", "r²SCAN bands and permittivity of a strained layer in the DFT code, 2 runs (20 atoms): 82 to 141 s each on 16 vCPUs (AMD EPYC, Intel Xeon).", "r²SCAN, HSE06, dielectric-dependent hybrid and spin–orbit levels of a strained layer in the DFT code, 2 runs (20 atoms): 65 to 140 s each on 16 vCPUs (AMD EPYC, Intel Xeon).", "r²SCAN relaxation of the superlattice (100 atoms): 77 s on 16 vCPUs (AMD EPYC)."]}